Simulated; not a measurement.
{"series": "on bare α-Al₂O₃(0001): ZrL₄ dissociates at its bond to L", "what_changes": "the ligand L", "about": "These values are gathered from the members' own records, and the series may have further members that aren't given here. A pair of members is compared in the methods that have both. The methods disagree on it if two put it in opposite orders, each by more than any stated margin, and it's otherwise too close to tell if one is within that margin. Signs are counted likewise. A percentage is null where the mean size is within the margin. Agreement between methods doesn't show that they're right.", "quantities": [{"quantity": "the barrier from the lowest earlier minimum on the surface to the saddle, in eV", "methods_and_checks": ["Plane-wave PAW DFT on slabs in VASP 6.6.1, with no zero-point terms. A learned potential proposed the structures, r²SCAN+rVV10 converged them, and any other method is a single point on those. This sort of step missed our check against measurements. Against 2 measured activation energies of water's and methanol's sticking on Si(001), with zero-point terms added, r²SCAN+rVV10 was off by 0.45 eV on average (123% of their mean size), and too low in each. On the same structures the error was 0.27 eV (74%) in HSE06-D3(BJ), 0.33 eV (92%) in rev-vdW-DF2, 0.15 eV (40%) in RPBE. An apparent activation energy of sticking is only a rough measure of the saddle's energy from the gas. No precursor was checked. These checks, and any counts of repeated searches, are from calculations in our DFT code, another code. On our DFT code's structures for 81 cases, VASP's barriers and energies differed from that code's by a mean 0.016 eV in r²SCAN+rVV10 (1.4% of their mean size), by 0.009 eV or less in HSE06-D3(BJ) and RPBE (under 1%), and by 0.031 eV in rev-vdW-DF2 (3%). In the 38 quickest of 64 cases that were repeated whole, r²SCAN+rVV10's values differed by a median 0.013 eV (1%). But three of those searches ended with another path or site, and had values up to fourfold, or 1.5 eV, apart. RPBE has no dispersion term, so can put a state that dispersion binds, as it does a large adsorbed molecule, far too high. The methods' agreement is therefore also counted without it."], "members": [{"member": "Cl", "r²SCAN+rVV10": 0.3, "HSE06-D3(BJ)": 0.3, "rev-vdW-DF2": 0.26, "RPBE": 0.11}, {"member": "NEtMe", "r²SCAN+rVV10": 0.72, "HSE06-D3(BJ)": 0.75, "rev-vdW-DF2": 0.67, "RPBE": 0.59}, {"member": "NMe₂", "note": "No saddle was found, and the barrier is unknown."}], "agreement": {"margin": 0.03, "all methods but RPBE": {"on_each_member's_sign": {"agree": 2, "disagree": 0}, "on_each_pair's_order": {"agree": 1, "disagree": 0}}, "all methods": {"on_each_member's_sign": {"agree": 2, "disagree": 0}, "on_each_pair's_order": {"agree": 1, "disagree": 0}}, "HSE06-D3(BJ) against r²SCAN+rVV10": {"on_each_member's_sign": {"agree": 2, "disagree": 0}, "on_each_pair's_order": {"agree": 1, "disagree": 0}, "mean_difference": 0.015, "mean_absolute_difference_as_percent_of_the_mean_size": 2.9, "mean_absolute_difference_in_changes_between_members_as_percent_of_their_mean_size": 7.1}, "rev-vdW-DF2 against r²SCAN+rVV10": {"on_each_member's_sign": {"agree": 2, "disagree": 0}, "on_each_pair's_order": {"agree": 1, "disagree": 0}, "mean_difference": -0.045, "mean_absolute_difference_as_percent_of_the_mean_size": 8.8, "mean_absolute_difference_in_changes_between_members_as_percent_of_their_mean_size": 2.4}, "RPBE against r²SCAN+rVV10": {"on_each_member's_sign": {"agree": 2, "disagree": 0}, "on_each_pair's_order": {"agree": 1, "disagree": 0}, "mean_difference": -0.16, "mean_absolute_difference_as_percent_of_the_mean_size": 31.4, "mean_absolute_difference_in_changes_between_members_as_percent_of_their_mean_size": 14.3}}}, {"quantity": "the largest rise on the whole way from the reactants to the products, any desorption included, in eV", "methods_and_checks": ["Plane-wave PAW DFT on slabs in VASP 6.6.1, with no zero-point terms. A learned potential proposed the structures, r²SCAN+rVV10 converged them, and any other method is a single point on those. This sort of step missed our check against measurements. Against 2 measured activation energies of water's and methanol's sticking on Si(001), with zero-point terms added, r²SCAN+rVV10 was off by 0.45 eV on average (123% of their mean size), and too low in each. On the same structures the error was 0.27 eV (74%) in HSE06-D3(BJ), 0.33 eV (92%) in rev-vdW-DF2, 0.15 eV (40%) in RPBE. An apparent activation energy of sticking is only a rough measure of the saddle's energy from the gas. No precursor was checked. These checks, and any counts of repeated searches, are from calculations in our DFT code, another code. On our DFT code's structures for 81 cases, VASP's barriers and energies differed from that code's by a mean 0.016 eV in r²SCAN+rVV10 (1.4% of their mean size), by 0.009 eV or less in HSE06-D3(BJ) and RPBE (under 1%), and by 0.031 eV in rev-vdW-DF2 (3%). In the 38 quickest of 64 cases that were repeated whole, r²SCAN+rVV10's values differed by a median 0.013 eV (1%). But three of those searches ended with another path or site, and had values up to fourfold, or 1.5 eV, apart. RPBE has no dispersion term, so can put a state that dispersion binds, as it does a large adsorbed molecule, far too high. The methods' agreement is therefore also counted without it."], "members": [{"member": "Cl", "r²SCAN+rVV10": 0.3, "HSE06-D3(BJ)": 0.3, "rev-vdW-DF2": 0.26, "RPBE": 0.11}, {"member": "NEtMe", "r²SCAN+rVV10": 0.72, "HSE06-D3(BJ)": 0.75, "rev-vdW-DF2": 0.67, "RPBE": 0.59}, {"member": "NMe₂", "note": "No saddle was found, and the barrier is unknown."}], "agreement": {"margin": 0.03, "all methods but RPBE": {"on_each_member's_sign": {"agree": 2, "disagree": 0}, "on_each_pair's_order": {"agree": 1, "disagree": 0}}, "all methods": {"on_each_member's_sign": {"agree": 2, "disagree": 0}, "on_each_pair's_order": {"agree": 1, "disagree": 0}}, "HSE06-D3(BJ) against r²SCAN+rVV10": {"on_each_member's_sign": {"agree": 2, "disagree": 0}, "on_each_pair's_order": {"agree": 1, "disagree": 0}, "mean_difference": 0.015, "mean_absolute_difference_as_percent_of_the_mean_size": 2.9, "mean_absolute_difference_in_changes_between_members_as_percent_of_their_mean_size": 7.1}, "rev-vdW-DF2 against r²SCAN+rVV10": {"on_each_member's_sign": {"agree": 2, "disagree": 0}, "on_each_pair's_order": {"agree": 1, "disagree": 0}, "mean_difference": -0.045, "mean_absolute_difference_as_percent_of_the_mean_size": 8.8, "mean_absolute_difference_in_changes_between_members_as_percent_of_their_mean_size": 2.4}, "RPBE against r²SCAN+rVV10": {"on_each_member's_sign": {"agree": 2, "disagree": 0}, "on_each_pair's_order": {"agree": 1, "disagree": 0}, "mean_difference": -0.16, "mean_absolute_difference_as_percent_of_the_mean_size": 31.4, "mean_absolute_difference_in_changes_between_members_as_percent_of_their_mean_size": 14.3}}}, {"quantity": "the saddle's energy from the gas, in eV", "methods_and_checks": ["Plane-wave PAW DFT on slabs in VASP 6.6.1, with no zero-point terms. A learned potential proposed the structures, r²SCAN+rVV10 converged them, and any other method is a single point on those. This sort of step missed our check against measurements. Against 2 measured activation energies of water's and methanol's sticking on Si(001), with zero-point terms added, r²SCAN+rVV10 was off by 0.45 eV on average (123% of their mean size), and too low in each. On the same structures the error was 0.27 eV (74%) in HSE06-D3(BJ), 0.33 eV (92%) in rev-vdW-DF2, 0.15 eV (40%) in RPBE. An apparent activation energy of sticking is only a rough measure of the saddle's energy from the gas. No precursor was checked. These checks, and any counts of repeated searches, are from calculations in our DFT code, another code. On our DFT code's structures for 81 cases, VASP's barriers and energies differed from that code's by a mean 0.016 eV in r²SCAN+rVV10 (1.4% of their mean size), by 0.009 eV or less in HSE06-D3(BJ) and RPBE (under 1%), and by 0.031 eV in rev-vdW-DF2 (3%). In the 38 quickest of 64 cases that were repeated whole, r²SCAN+rVV10's values differed by a median 0.013 eV (1%). But three of those searches ended with another path or site, and had values up to fourfold, or 1.5 eV, apart. RPBE has no dispersion term, so can put a state that dispersion binds, as it does a large adsorbed molecule, far too high. The methods' agreement is therefore also counted without it."], "members": [{"member": "Cl", "r²SCAN+rVV10": -4.13, "HSE06-D3(BJ)": -4.37, "rev-vdW-DF2": -3.82, "RPBE": -2.37}, {"member": "NEtMe", "r²SCAN+rVV10": -5.83, "HSE06-D3(BJ)": -6.07, "rev-vdW-DF2": -5.31, "RPBE": -1.97}, {"member": "NMe₂", "note": "No saddle was found, and the barrier is unknown."}], "agreement": {"margin": 0.03, "all methods but RPBE": {"on_each_member's_sign": {"agree": 2, "disagree": 0}, "on_each_pair's_order": {"agree": 1, "disagree": 0}}, "all methods": {"on_each_member's_sign": {"agree": 2, "disagree": 0}, "on_each_pair's_order": {"agree": 0, "disagree": 1}}, "HSE06-D3(BJ) against r²SCAN+rVV10": {"on_each_member's_sign": {"agree": 2, "disagree": 0}, "on_each_pair's_order": {"agree": 1, "disagree": 0}, "mean_difference": -0.24, "mean_absolute_difference_as_percent_of_the_mean_size": 4.8, "mean_absolute_difference_in_changes_between_members_as_percent_of_their_mean_size": 0.0}, "rev-vdW-DF2 against r²SCAN+rVV10": {"on_each_member's_sign": {"agree": 2, "disagree": 0}, "on_each_pair's_order": {"agree": 1, "disagree": 0}, "mean_difference": 0.415, "mean_absolute_difference_as_percent_of_the_mean_size": 8.3, "mean_absolute_difference_in_changes_between_members_as_percent_of_their_mean_size": 12.4}, "RPBE against r²SCAN+rVV10": {"on_each_member's_sign": {"agree": 2, "disagree": 0}, "on_each_pair's_order": {"agree": 0, "disagree": 1}, "mean_difference": 2.81, "mean_absolute_difference_as_percent_of_the_mean_size": 56.4, "mean_absolute_difference_in_changes_between_members_as_percent_of_their_mean_size": 123.5}}}, {"quantity": "the adsorption energy, in eV", "methods_and_checks": ["Plane-wave PAW DFT on slabs in VASP 6.6.1, with no zero-point terms. A learned potential proposed the structures, r²SCAN+rVV10 converged them, and any other method is a single point on those. This sort of step missed our check against measurements. Against 2 measured activation energies of water's and methanol's sticking on Si(001), with zero-point terms added, r²SCAN+rVV10 was off by 0.45 eV on average (123% of their mean size), and too low in each. On the same structures the error was 0.27 eV (74%) in HSE06-D3(BJ), 0.33 eV (92%) in rev-vdW-DF2, 0.15 eV (40%) in RPBE. An apparent activation energy of sticking is only a rough measure of the saddle's energy from the gas. No precursor was checked. These checks, and any counts of repeated searches, are from calculations in our DFT code, another code. On our DFT code's structures for 81 cases, VASP's barriers and energies differed from that code's by a mean 0.016 eV in r²SCAN+rVV10 (1.4% of their mean size), by 0.009 eV or less in HSE06-D3(BJ) and RPBE (under 1%), and by 0.031 eV in rev-vdW-DF2 (3%). In the 38 quickest of 64 cases that were repeated whole, r²SCAN+rVV10's values differed by a median 0.013 eV (1%). But three of those searches ended with another path or site, and had values up to fourfold, or 1.5 eV, apart. RPBE has no dispersion term, so can put a state that dispersion binds, as it does a large adsorbed molecule, far too high. The methods' agreement is therefore also counted without it."], "members": [{"member": "Cl", "r²SCAN+rVV10": -4.44, "HSE06-D3(BJ)": -4.67, "rev-vdW-DF2": -4.09, "RPBE": -2.48}, {"member": "NEtMe", "r²SCAN+rVV10": -6.55, "HSE06-D3(BJ)": -6.81, "rev-vdW-DF2": -5.98, "RPBE": -2.56}, {"member": "NMe₂", "r²SCAN+rVV10": -6.5, "HSE06-D3(BJ)": -6.66, "rev-vdW-DF2": -5.91, "RPBE": -2.85}], "agreement": {"margin": 0.03, "all methods but RPBE": {"on_each_member's_sign": {"agree": 3, "disagree": 0}, "on_each_pair's_order": {"agree": 3, "disagree": 0}}, "all methods": {"on_each_member's_sign": {"agree": 3, "disagree": 0}, "on_each_pair's_order": {"agree": 2, "disagree": 1}}, "HSE06-D3(BJ) against r²SCAN+rVV10": {"on_each_member's_sign": {"agree": 3, "disagree": 0}, "on_each_pair's_order": {"agree": 3, "disagree": 0}, "mean_difference": -0.217, "mean_absolute_difference_as_percent_of_the_mean_size": 3.7, "mean_absolute_difference_in_changes_between_members_as_percent_of_their_mean_size": 4.7}, "rev-vdW-DF2 against r²SCAN+rVV10": {"on_each_member's_sign": {"agree": 3, "disagree": 0}, "on_each_pair's_order": {"agree": 3, "disagree": 0}, "mean_difference": 0.503, "mean_absolute_difference_as_percent_of_the_mean_size": 8.6, "mean_absolute_difference_in_changes_between_members_as_percent_of_their_mean_size": 11.4}, "RPBE against r²SCAN+rVV10": {"on_each_member's_sign": {"agree": 3, "disagree": 0}, "on_each_pair's_order": {"agree": 2, "disagree": 1}, "mean_difference": 3.2, "mean_absolute_difference_as_percent_of_the_mean_size": 54.9, "mean_absolute_difference_in_changes_between_members_as_percent_of_their_mean_size": 96.2}}}, {"quantity": "the reaction energy, in eV", "methods_and_checks": ["Plane-wave PAW DFT on slabs in VASP 6.6.1, with no zero-point terms. A learned potential proposed the structures, r²SCAN+rVV10 converged them, and any other method is a single point on those. This sort of step missed our check against measurements. Against 2 measured activation energies of water's and methanol's sticking on Si(001), with zero-point terms added, r²SCAN+rVV10 was off by 0.45 eV on average (123% of their mean size), and too low in each. On the same structures the error was 0.27 eV (74%) in HSE06-D3(BJ), 0.33 eV (92%) in rev-vdW-DF2, 0.15 eV (40%) in RPBE. An apparent activation energy of sticking is only a rough measure of the saddle's energy from the gas. No precursor was checked. These checks, and any counts of repeated searches, are from calculations in our DFT code, another code. On our DFT code's structures for 81 cases, VASP's barriers and energies differed from that code's by a mean 0.016 eV in r²SCAN+rVV10 (1.4% of their mean size), by 0.009 eV or less in HSE06-D3(BJ) and RPBE (under 1%), and by 0.031 eV in rev-vdW-DF2 (3%). In the 38 quickest of 64 cases that were repeated whole, r²SCAN+rVV10's values differed by a median 0.013 eV (1%). But three of those searches ended with another path or site, and had values up to fourfold, or 1.5 eV, apart. RPBE has no dispersion term, so can put a state that dispersion binds, as it does a large adsorbed molecule, far too high. The methods' agreement is therefore also counted without it."], "members": [{"member": "Cl", "r²SCAN+rVV10": -4.55, "HSE06-D3(BJ)": -4.85, "rev-vdW-DF2": -4.2, "RPBE": -2.81}, {"member": "NEtMe", "r²SCAN+rVV10": -6.35, "HSE06-D3(BJ)": -6.79, "rev-vdW-DF2": -5.9, "RPBE": -2.97}, {"member": "NMe₂", "r²SCAN+rVV10": -6.18, "HSE06-D3(BJ)": -6.51, "rev-vdW-DF2": -5.72, "RPBE": -3.19}], "agreement": {"margin": 0.03, "all methods but RPBE": {"on_each_member's_sign": {"agree": 3, "disagree": 0}, "on_each_pair's_order": {"agree": 3, "disagree": 0}}, "all methods": {"on_each_member's_sign": {"agree": 3, "disagree": 0}, "on_each_pair's_order": {"agree": 2, "disagree": 1}}, "HSE06-D3(BJ) against r²SCAN+rVV10": {"on_each_member's_sign": {"agree": 3, "disagree": 0}, "on_each_pair's_order": {"agree": 3, "disagree": 0}, "mean_difference": -0.357, "mean_absolute_difference_as_percent_of_the_mean_size": 6.3, "mean_absolute_difference_in_changes_between_members_as_percent_of_their_mean_size": 7.8}, "rev-vdW-DF2 against r²SCAN+rVV10": {"on_each_member's_sign": {"agree": 3, "disagree": 0}, "on_each_pair's_order": {"agree": 3, "disagree": 0}, "mean_difference": 0.42, "mean_absolute_difference_as_percent_of_the_mean_size": 7.4, "mean_absolute_difference_in_changes_between_members_as_percent_of_their_mean_size": 6.1}, "RPBE against r²SCAN+rVV10": {"on_each_member's_sign": {"agree": 3, "disagree": 0}, "on_each_pair's_order": {"agree": 2, "disagree": 1}, "mean_difference": 2.7, "mean_absolute_difference_as_percent_of_the_mean_size": 47.5, "mean_absolute_difference_in_changes_between_members_as_percent_of_their_mean_size": 91.1}}}]}